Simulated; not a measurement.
{"fragment": "MoBr", "formula": "MoBr", "face": "Mo(111)", "about": "Part of a network of reactions for the thermal atomic layer deposition of Mo on itself. The slab was cut from the crystal at rev-vdW-DF2's lattice (a = 3.149 Å), and is 9.7 Å thick, with its lowest 50% of atoms held. In rev-vdW-DF2 its surface energy is 8% above that of the lowest face that was tried, (110). In rev-vdW-DF2's tests of this slab with Cl, CO and an adatom, a finer k-mesh than the energies' moved an energy of adsorption by up to 0.03 eV (1.5%), a wider cell (where the site was the same) by 0.010 eV (0.6%), and more held layers by 0.06 eV (3.7%), where the percentages are of those energies' mean size.", "method": "Plane-wave PAW DFT. rev-vdW-DF2 made the structures and vibrations, from starts that learned potentials proposed, and r²SCAN+rVV10, optB88-vdW and RPBE are single points on those structures. optB88-vdW is close kin to rev-vdW-DF2, so their agreement shows little, and RPBE has no dispersion, so it binds large fragments too weakly. A star marks what is adsorbed. Each fragment is alone in its cell on a clean face, where a film that grows is crowded and rough. Energies are electronic, with no zero-point energy unless they say so. The slab is Mo84, with its lowest 42 atoms held, in a cell of 1.20 nm² by 25 Å, with a dipole correction. Its k-mesh is 2×2 shifted for structures and 3×3 shifted for energies, which are extrapolated from a Gaussian smearing of 0.2 eV. Each energy had a search for lower electronic states. rev-vdW-DF2's also tested for a magnet, and the other methods have spin only where it found one. Free molecules and solids were relaxed in rev-vdW-DF2 too, in cells and meshes of their own, and each method has one cutoff for them and the slab. Atoms count as bonded within 1.22 times the sum of their covalent radii plus 0.1 Å, and hollows of different stacking aren't told apart. Wavenumbers are with the slab held still, so by the reduced mass the stretch of a bond to one of its atoms is too low, by up to about half where that atom is much the lighter.", "search": "The learned potential PET-MAD relaxed 40 starts, which were made by docking it at random sites. It then tried 16 changes to the lowest. Another learned potential relaxed 48 more starts. DFT relaxed 4 of the proposed structures.", "known_errors": ["Against 9 binding energies of H, O and small molecules on Ru, Rh and Ir, derived from measurements, the mean absolute error was 0.33 eV (29% of the mean size) in rev-vdW-DF2, 0.49 (43%) in r²SCAN+rVV10, 0.33 (29%) in optB88-vdW and 0.29 (25%) in RPBE. In rev-vdW-DF2, all of them were too strong. RPBE's error is mostly that of NH₃ and two alkanes, which it binds too weakly or not at all. In rev-vdW-DF2, 7 differences between them of over 0.2 eV (0.61 on average) were 25% off, and 100% had the right sign. So rev-vdW-DF2 missed our pass mark (0.2 eV and 25%, with differences under 50% off and 85% right in sign). Trends between faces are barely tested. No measured case had a halogen, a precursor or a large ligand, or was on Mo or a compound.", "In all 26 whole reactions that were checked against tabulated enthalpies (of metal halides, carbonyls and RuO₄), all four methods put the way from the gaseous precursor to the film too far uphill, by a mean 1.6 to 1.9 eV a molecule (47% to 57% of the mean size). Their spread doesn't show this error, and how it's shared among the steps is unknown.", "A random 75 early fragments were searched again, about three times as hard and from another seed. In rev-vdW-DF2 that found a state over 0.1 eV lower (3% of a mean formation energy) in 6 of them, by at most 0.8 eV. The larger ones among them had had about 50 to 65 starts on PET-MAD, where later ones have 112."], "formation_energy_eV": {"reaction": "Mo(solid) + HBr(g) → MoBr* + 0.5 H2(g)", "rev-vdW-DF2": -2.21, "r²SCAN+rVV10": -2.4, "optB88-vdW": -2.27, "RPBE": -1.91, "range": "0.49 eV, 22% of their mean size (0.19 eV without RPBE)", "signs": "agree"}, "in_rev-vdW-DF2": {"bonded": "Mo to 7 Mo; Br to 1 Mo", "bonds_to_the_slab_Å": {"Mo1–Mo(s)": [2.46, 2.64, 2.65, 2.74, 3.04, 3.04, 3.05], "Br2–Mo(s)": [2.64]}, "own_bonds_Å": {"Mo1–Br2": 2.6}, "bader_charge_e": -0.43, "bader_charges_e": {"Mo1": 0.11, "Br2": -0.54}, "work_function_eV": {"clean": 4.27, "with_it": 4.47}, "d_band_centre_of_the_bonded_atoms_when_clean_eV": -0.17, "largest_move_of_a_slab_atom_Å": 0.13, "wavenumbers_cm-1": "33 77 121 125 173 230", "poses_and_their_eV_above_it_on_the_structures_mesh": [["Mo to 7 Mo; Br to 1 Mo", 0.0], ["Mo to 7 Mo; Br to 2 Mo", 0.18]], "structure_Å": "Mo1 0.00 0.00 0.90; Br2 -1.27 -1.43 2.66; Mo(s) -0.02 -0.04 -1.56; Mo(s) -2.56 0.46 -0.69; Mo(s) 0.82 -2.47 -0.69; Mo(s) 1.71 1.95 -0.69; Mo(s) -0.81 2.37 0.07; Mo(s) 2.47 -0.47 0.07; Mo(s) -1.72 -1.99 0.12"}, "run_times": ["a search for a fragment's poses with the learned potential PET-MAD (86 atoms): 220 s on 16 vCPUs (Intel Xeon).", "relaxations with a learned potential, and not DFT (86 atoms): 10 s on one shared H100.", "rev-vdW-DF2 relaxation of a slab, 5 runs (84 to 86 atoms): 71 to 988 s each on 16 vCPUs (AMD EPYC, Intel Xeon).", "rev-vdW-DF2 single point on a slab, with a search for lower electronic states, 3 runs (84 to 86 atoms): 55 to 929 s each on 16 vCPUs (AMD EPYC, Intel Xeon).", "r²SCAN+rVV10 single point on a slab, with a search for lower electronic states, 2 runs (84 to 86 atoms): 183 to 325 s each on 16 vCPUs (AMD EPYC).", "optB88-vdW single point on a slab, with a search for lower electronic states, 2 runs (84 to 86 atoms): 81 to 105 s each on 16 vCPUs (AMD EPYC, Intel Xeon).", "RPBE single point on a slab, with a search for lower electronic states, 2 runs (84 to 86 atoms): 74 to 168 s each on 16 vCPUs (Intel Xeon).", "rev-vdW-DF2 force constants of an adsorbate by finite differences in the DFT code (86 atoms): 585 s on 16 vCPUs (Intel Xeon)."]}